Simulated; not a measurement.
{"subject": "Segregation of Cl in place of Ru to the coincidence interface of RuAl(110) with Ta-terminated WC-type TaN(0001)", "series": ["Guests in place of Ru at the coincidence interface of RuAl(110) with Ta-terminated WC-type TaN(0001), in which the guest changes", "Cl in place of Ru at the interfaces of RuAl (CsCl type), in which the other material or the faces that meet changes"], "method": "Plane-wave PAW r²SCAN, at a cutoff of 510 eV, with no spin–orbit coupling, zero-point energy or entropy. The periodic cell has 284 sites and one guest for every 1.51 nm² of the interface, 10.3 Å from its images. Its size is fixed, and its second interface, whose atoms are held, is 13.0 Å away across the RuAl. The learned potential PET-MAD proposed forms at the interface from 58 starts. r²SCAN relaxed 7 of those forms, mostly the likeliest to be lowest. The perfect crystal, in a cell of 128 sites, was searched likewise. Throughout, the perfect crystal included, the guest replaces one Ru atom. It may prefer another sort of site, which isn't compared here. A guest beside a vacancy wasn't tried, and a large one may lie lower there. Nor was it tried on the sites of the TaN or inside that, where it may lie lower. Relaxations ran to 0.015 eV/Å, looser than the program's default, on 3 k-points with a Gaussian smearing of 0.25 eV. Each energy is a single point on 18 k-points, at a smearing of 0.15 eV, with a search for lower electronic states, extrapolated to no smearing. In those the program solves a few k-points and interpolates to the rest, which isn't its default, and the search's trials take a coarser mesh. The other cells' meshes are about as dense. The other methods are such single points on r²SCAN's lowest structures, scaled to their own volume of RuAl: PBEsol (480 eV, lengths × 0.9975) and RPBE (480 eV, lengths × 1.0131). Neighbours are an element's atoms up to 1.25 times as far as its nearest. A segregation energy is a form's energy less that of the guest's lowest form in the perfect crystal, so a negative one means that the interface binds it. Whether the guest would dissolve or precipitate isn't tested.", "known_errors": "In our tests on 6 cases at interfaces, twice the area moved the lowest segregation energy by 0.04 eV on average (8% of the mean size, and at most 0.11 eV), and the change in the work of separation by 0.07 eV on average (8% of the mean size, and at most 0.18 eV). Harder searches on other potentials found a form over 0.05 eV lower, in the bulk or at the interface, in none of 20 random cases, and on the faces in 4 of 20. None of those tests had a compound wire or SiO2. ", "lab_check": "Too few measurements could be compared to pass or fail our segregation energies at interfaces. Against the only one, a loosely measured enthalpy at Al's interface with Al₂O₃, r²SCAN bound the guest too weakly, by 57% of the measured size.", "clean_interface": {"method": "r²SCAN", "surface_cells_of_wire_and_partner": [6, 10], "angle_between_their_shortest_lattice_vectors_deg": 24.7, "wire_strain_percent": 0, "partner_principal_strains_percent": [1.6, -0.5], "wire_thickness_A": 13.0, "partner_thickness_A": 11.1, "wire_atoms_in_a_full_layer": 24, "wire_atoms_added_at_the_interface": 0, "wires_outer_layers": [{"atoms": 24, "spacing_from_the_partners_first_layer_A": 2.37}], "pairs_across_the_interface": {"Al-N": {"shortest_A": 3.94}, "Al-Ta": {"shortest_A": 2.65, "within_3.49_A": {"pairs_per_nm2": 17.2, "mean_A": 2.93}}, "Ru-N": {"shortest_A": 3.7}, "Ru-Ta": {"shortest_A": 2.45, "within_3.79_A": {"pairs_per_nm2": 31.8, "mean_A": 3.04}}}, "work_of_separation_J_m2": 5.07, "work_of_parting_one_layer_within_the_wire_J_m2": 4.23, "found_by": "learned potentials' searches over translations and the number of the wire's formula units, with the lowest forms relaxed in r²SCAN. The orientation and termination were chosen, and the interface was kept sharp."}, "in_the_perfect_crystal": [{"form": "in place of Ru", "r²SCAN": {"site_without_the_guest": {"neighbours": "8 Al at a mean 2.58 Å and 6 Ru at a mean 2.98 Å", "Voronoi_volume_A3": 13.3}, "guest_off_that_site_A": 0.55, "guest_to_neighbours_A": {"Al": [2.36, 2.66, 2.66, 2.68, 2.94], "Ru": [2.63, 2.65, 2.65]}, "guest_Voronoi_volume_A3": 14.9, "largest_move_of_the_host_A": 0.32, "guest_Bader_charge_e": -0.89}}], "at_the_interface": [{"form": "in place of Ru, 1.1 Å from the plane (the roomiest site)", "such_places_per_nm2": 1.32, "r²SCAN": {"site_without_the_guest": {"neighbours": "2 Ta at a mean 2.75 Å, 6 Al at a mean 2.64 Å and 4 Ru at a mean 3.07 Å", "Voronoi_volume_A3": 14.8}, "guest_off_that_site_A": 0.44, "guest_to_neighbours_A": {"Ta": [2.41, 2.66], "Ru": [2.44], "Al": [2.47, 2.69, 2.82, 2.95, 3.02]}, "guest_Voronoi_volume_A3": 15.6, "largest_move_of_the_host_A": 0.16, "guest_Bader_charge_e": -0.96, "segregation_energy_eV": -0.52}}, {"form": "in place of Ru, 0.7 Å from the plane", "such_places_per_nm2": 1.32, "r²SCAN": {"site_without_the_guest": {"neighbours": "1 Ta at a mean 2.45 Å, 6 Al at a mean 2.63 Å and 4 Ru at a mean 3.03 Å", "Voronoi_volume_A3": 14.7}, "guest_off_that_site_A": 0.64, "guest_to_neighbours_A": {"Ru": [2.34], "Al": [2.37, 2.79, 2.86], "Ta": [2.38, 2.6]}, "guest_Voronoi_volume_A3": 15.5, "largest_move_of_the_host_A": 0.19, "guest_Bader_charge_e": -0.98, "segregation_energy_eV": -0.46}}, {"form": "in place of Ru, 0.5 Å from the plane", "such_places_per_nm2": 1.32, "r²SCAN": {"site_without_the_guest": {"neighbours": "6 Al at a mean 2.62 Å, 4 Ta at a mean 2.96 Å and 4 Ru at a mean 3.18 Å", "Voronoi_volume_A3": 14.7}, "guest_off_that_site_A": 0.78, "guest_to_neighbours_A": {"Ta": [2.39, 2.43, 2.55], "Al": [2.53, 2.66, 3.07, 3.09, 3.14], "Ru": [2.71], "N": [3.15]}, "guest_Voronoi_volume_A3": 15.8, "largest_move_of_the_host_A": 0.23, "guest_Bader_charge_e": -0.98, "segregation_energy_eV": -0.36}}, {"form": "in place of Ru, 3.8 Å from the plane", "such_places_per_nm2": 1.32, "r²SCAN": {"site_without_the_guest": {"neighbours": "8 Al at a mean 2.59 Å and 6 Ru at a mean 3.01 Å", "Voronoi_volume_A3": 13.4}, "guest_off_that_site_A": 0.6, "guest_to_neighbours_A": {"Al": [2.34, 2.64, 2.7, 2.71], "Ru": [2.55, 2.56, 2.63]}, "guest_Voronoi_volume_A3": 14.8, "largest_move_of_the_host_A": 0.33, "guest_Bader_charge_e": -0.89, "segregation_energy_eV": -0.16}}, {"form": "in place of Ru, 3.9 Å from the plane", "such_places_per_nm2": 1.32, "r²SCAN": {"site_without_the_guest": {"neighbours": "8 Al at a mean 2.56 Å and 6 Ru at a mean 3.02 Å", "Voronoi_volume_A3": 13.1}, "guest_off_that_site_A": 0.6, "guest_to_neighbours_A": {"Al": [2.32, 2.65, 2.66, 2.68], "Ru": [2.48, 2.54, 2.6]}, "guest_Voronoi_volume_A3": 14.2, "largest_move_of_the_host_A": 0.33, "guest_Bader_charge_e": -0.92, "segregation_energy_eV": -0.15}}, {"form": "in place of Ru, 0.4 Å from the plane", "such_places_per_nm2": 1.32, "r²SCAN": {"site_without_the_guest": {"neighbours": "3 Ta at a mean 2.82 Å, 6 Al at a mean 2.66 Å and 4 Ru at a mean 3.01 Å", "Voronoi_volume_A3": 14.6}, "guest_off_that_site_A": 0.76, "guest_to_neighbours_A": {"Ta": [2.34, 2.41, 2.43], "Al": [2.65, 2.66, 3.1, 3.16], "Ru": [2.91, 3.14, 3.44], "N": [3.06]}, "guest_Voronoi_volume_A3": 15.8, "largest_move_of_the_host_A": 0.24, "guest_Bader_charge_e": -0.93, "segregation_energy_eV": 0.04}}, {"form": "in place of Ru, 3.9 Å from the plane (the tightest site)", "such_places_per_nm2": 1.32, "r²SCAN": {"site_without_the_guest": {"neighbours": "8 Al at a mean 2.55 Å and 6 Ru at a mean 3.03 Å", "Voronoi_volume_A3": 13.0}, "guest_off_that_site_A": 0.64, "guest_to_neighbours_A": {"Al": [2.29, 2.6, 2.66, 2.66], "Ru": [2.51, 2.56, 2.59]}, "guest_Voronoi_volume_A3": 14.1, "largest_move_of_the_host_A": 0.35, "guest_Bader_charge_e": -0.95, "segregation_energy_eV": 0.29}}], "lowest_form": {"segregation_energy_eV": {"r²SCAN": -0.52, "PBEsol": -0.77, "RPBE": -0.56}, "agreement": "The methods agree on the sign. In r²SCAN, PBEsol and RPBE the interface binds the guest. They span 0.25 eV, or 32% of the largest."}, "cohesion": {"method": "The cell is parted between its two materials by 13 Å of vacuum, with a dipole correction, and relaxed. The change in the work of separation is the guest's energy on the faces less that in its lowest form at the interface (Rice and Wang's measure), so a positive one strengthens it and a negative one embrittles it. This is ideal brittle parting, with no plasticity, and it matters only as far as the guest gathers there. r²SCAN relaxed 3 of the potential's forms on the faces. The two materials stay joined at the cell's second interface.", "lab_check": "This sort missed its lab check, of the sign of a guest's effect on adhesion. With the guest in the lowest form that counted on either face, r²SCAN (in some cases r²SCAN+rVV10) had the right sign in 12 of 13 cases where it lowers a measured adhesion, and in 6 of 11 where it raises one (3 of 11 before we found values on oxides' faces unsound, and stopped counting them). With the guest kept on the wire's face those were 9 of 13 and 9 of 11. Most of the measurements are loose, and a bare face can be far more reactive than a real one.", "doubts": ["Some of these results are doubtful; see the notes after them."], "with_the_guest_on_the_face_of_the_wire": {"form": "1.8 Å beyond the outermost plane of the face of RuAl, with one Ru site left empty 2.5 Å away", "r²SCAN": {"site_without_the_guest": {"neighbours": "6 Al at a mean 2.58 Å and 4 Ru at a mean 2.98 Å"}, "guest_off_that_site_A": 2.55, "guest_to_neighbours_A": {"Al": [2.28], "Ru": [2.45]}, "largest_move_of_the_host_A": 0.13, "guest_Bader_charge_e": -0.75, "change_in_work_function_eV": 0.05, "segregation_energy_eV": -4.66}, "change_in_work_of_separation_eV_per_guest": {"r²SCAN": -4.14, "PBEsol": -3.62, "RPBE": -3.93}, "at_this_coverage": {"r²SCAN": {"J_m2": -0.44, "percent_of_the_clean_work": -8.7}}, "agreement": "The methods agree on the sign. In r²SCAN, PBEsol and RPBE it lowers the work of this parting, which isn't the easiest. They span 0.52 eV, or 13% of the largest."}, "with_the_guest_on_the_face_of_the_other_material": {"form": "1.8 Å beyond the outermost plane of the face of TaN, with one Ru site left empty on the other face", "r²SCAN": {"site_without_the_guest": {"neighbours": "6 Al at a mean 2.58 Å and 4 Ru at a mean 2.98 Å"}, "guest_to_neighbours_A": {"Ta": [2.53, 2.53, 2.53], "N": [3.23]}, "largest_move_of_the_host_A": 0.09, "guest_Bader_charge_e": -0.7, "change_in_work_function_eV": -0.12, "segregation_energy_eV": -5.91}, "change_in_work_of_separation_eV_per_guest": {"r²SCAN": -5.39, "PBEsol": -4.88, "RPBE": -5.02}, "at_this_coverage": {"r²SCAN": {"J_m2": -0.57, "percent_of_the_clean_work": -11.3}}, "agreement": "The methods agree on the sign. In r²SCAN, PBEsol and RPBE it lowers the work of separation of the interface. They span 0.51 eV, or 9% of the largest."}, "notes_on_the_results": {"doubts": ["In r²SCAN, on the faces, the cell without the guest is magnetic, which may be an artefact.", "The clean RuAl parts more easily within itself, so this isn't where the joint would break, and its own atoms may also gain by staying on the other face."]}}, "structure": {"about": "The lowest form at the interface, relaxed in r²SCAN, in Å, from the guest outwards. The interface is normal to z.", "cell": [[5.965, 8.436, 0.0], [-11.931, 8.436, 0.0], [0.605, -0.431, 24.019]], "atoms": "Cl 0.00 0.00 0.00; Ta 1.16 0.48 2.06; Ru -2.42 0.22 -0.22; Al -1.06 -2.19 -0.39; Ta -1.49 -0.74 2.07; Al -0.93 2.42 -0.69; Al -0.93 0.27 -2.65; Al 2.24 -1.87 -0.42; Al 2.06 2.16 -0.43; Ru 0.61 -1.85 -2.42; Ta -1.31 2.25 1.99; Al 2.19 0.25 -2.50; Ta 0.82 -2.50 2.08; Ru 0.65 2.35 -2.56; N -0.56 0.64 3.50; Ru 3.77 0.26 -0.14; Ru -2.32 -1.87 -2.50; Ru 0.73 -3.92 -0.14; N 1.82 -1.08 3.53; Ta 3.45 -1.29 2.03; Ru -2.38 2.36 -2.56; Ta 1.48 3.46 2.02; N -0.85 -2.34 3.54; Al -3.90 -1.89 -0.66; Ru 0.53 4.36 -0.21; Ta -3.90 0.91 2.03; N 2.11 1.87 3.51; Al -3.80 2.39 -0.41; Al -3.84 0.23 -2.52; Ta -1.79 -3.72 2.03; Ta 3.76 1.76 2.02; Ru 0.65 0.27 -4.60; Al -0.86 -4.00 -2.45; Ru 3.66 -1.82 -2.45; N -3.22 -0.63 3.48; Ru -2.65 -4.10 -0.26; Ru 3.61 2.38 -2.44; N -0.25 3.60 3.47; Al -0.85 -1.84 -4.64; Ta 1.12 0.47 4.92; Al 2.17 -3.91 -2.42; Ta -4.22 -2.04 1.98; N -2.96 2.32 3.49; Ru -2.35 4.56 -0.19; Al -0.86 4.46 -2.52; Ta -1.56 -0.79 4.92; Ru -2.37 0.25 -4.67; Ru -5.28 0.30 -0.19; Al -0.86 2.36 -4.68; Al 2.14 -1.82 -4.57; Ru 3.90 -3.86 -0.26; Ta -1.26 2.18 4.89; Al 2.08 4.47 -2.55; Al 5.27 -1.71 -0.41; N 1.47 -4.06 3.52; Ta -0.92 5.13 2.01; Ta 0.81 -2.49 4.94; Ta 3.11 -4.24 2.04; Al 2.16 2.37 -4.65; N 4.44 0.16 3.50; Ta -3.66 3.87 2.02; Al 5.15 2.40 -0.43; Al 5.15 0.31 -2.42; Ru 3.66 0.28 -4.58; Ta 0.50 -5.51 2.03; Ru 0.65 -3.92 -4.55; N -3.52 -3.60 3.47; N 4.15 -2.82 3.51; Ta 1.42 3.43 4.90; Ta 3.49 -1.24 4.93; Ru -5.36 -1.85 -2.56; Ru -5.25 2.38 -2.54; Al -3.83 -1.86 -4.66; Al 2.28 -5.91 -0.40; Ta -3.95 0.90 4.90; Ta 6.06 -0.01 2.02; N -0.57 0.63 6.34; Al -3.80 4.52 -2.49; Ta 3.79 1.72 4.92; Ta -1.86 -3.75 4.92; N -1.17 -5.31 3.51; Ru 0.64 4.47 -4.64; Ru -2.35 -3.95 -4.60; Al -3.83 2.37 -4.69; Ru 0.69 -6.03 -2.44; Al -0.80 6.59 -0.43; N -5.64 1.02 3.47; N 1.81 -1.09 6.37; Ta -4.24 -2.05 4.88; Al -0.85 0.26 -6.76; N -2.66 5.25 3.47; N -0.87 -2.35 6.36; Ru -2.35 4.48 -4.62; Ta 5.81 -3.01 2.04; Ru 6.88 0.39 -0.25; Ru -5.22 4.52 -0.17; Ta -6.62 -0.36 2.01; N 2.11 1.87 6.35; Al 5.19 -3.93 -2.51; Ru 0.65 -1.83 -6.73; Al 2.13 0.28 -6.69; Ru 3.63 -3.93 -4.56; Ru -5.32 0.26 -4.62; Ta -6.35 2.56 1.98; N -5.93 -1.91 3.47; Al 5.13 -1.83 -4.61; N -3.25 -0.64 6.33; Ta -0.96 5.13 4.89; Al -6.74 2.40 -0.65; Ru 0.64 2.37 -6.78; Ta 3.18 -4.20 4.93; Al -6.78 0.30 -2.49; Ta -3.66 3.85 4.91; N -0.27 3.58 6.33; Al 5.13 2.40 -4.58; Ru 6.62 -1.80 -2.51; N -2.95 2.32 6.34; Ta 0.50 -5.47 4.93; Ru -2.34 -1.85 -6.77; Ru -2.27 6.60 -2.54; Ru 3.64 -6.03 -2.50; N -5.37 3.97 3.48; Ru -2.35 2.35 -6.78; Al -3.78 6.65 -0.65; N 1.51 -4.06 6.37; N 3.87 -5.75 3.48; Al -3.85 0.25 -6.75; N 4.49 0.17 6.37; Al -0.85 -3.94 -6.67; Ta -3.37 6.78 1.98; N 6.85 -1.53 3.47; Ru 3.63 -1.82 -6.70; Ta 1.11 0.46 7.79; Al 2.14 -6.04 -4.60; Ta 6.16 0.02 4.92; N 1.17 -7.04 3.51; Ta -1.56 -0.78 7.78; Ru 3.64 2.39 -6.74; Al 2.14 -3.94 -6.66; Ta 2.84 -7.23 2.04; Ru 6.61 0.29 -4.55; N -3.55 -3.60 6.34; N 4.18 -2.79 6.37; Al -0.86 4.47 -6.73; Al -0.85 6.58 -4.69; Ta -1.25 2.18 7.77; Ru -8.18 0.29 -0.18; Ta 5.87 -2.92 4.92; Ta 0.80 -2.51 7.81; Ta -6.64 -0.37 4.90; Ru -5.30 4.49 -4.60; N -1.18 -5.31 6.36; Al 2.13 4.48 -6.75; Ta -6.35 2.56 4.89; Al 5.13 0.28 -6.68; N -5.64 1.04 6.34; Al 8.18 0.29 -2.51; Al -6.80 2.39 -4.62; Ta 1.42 3.44 7.78; Ta 3.49 -1.24 7.81; N -2.66 5.26 6.34; Ta -3.94 0.92 7.77; Ru -5.33 -1.87 -6.77; Ta 3.79 1.71 7.80; Ta -1.87 -3.76 7.79; N -5.93 -1.90 6.33; Ru 0.66 0.28 -8.86; Al -3.82 6.61 -4.62; Ru -5.35 2.36 -6.74; Al -3.84 4.46 -6.72; Ta -3.37 6.79 4.89; Ru 0.65 -6.03 -6.69; N -8.34 -0.25 3.48; Ta -4.23 -2.04 7.77; Al -0.83 -1.81 -8.89; Ta 2.89 -7.15 4.91; N -5.35 3.98 6.35; Ru -2.38 0.24 -8.90; N -0.56 0.63 9.19; Al 2.19 -1.83 -8.79; Al -0.87 2.33 -8.91; Al 5.11 -3.94 -6.64; Ta -0.95 5.13 7.77; N 3.89 -5.73 6.36; Ta -3.64 3.86 7.80; Ta 3.19 -4.20 7.82; N 1.77 -1.12 9.21; Al 2.15 2.41 -8.89; Ru -8.28 0.28 -4.60; N 6.88 -1.51 6.36; Ru 3.62 0.30 -8.79; Ta 0.51 -5.46 7.81; N -0.91 -2.35 9.21; N 1.20 -7.01 6.37; Al -6.82 0.24 -6.72; Ru 6.61 -1.84 -6.72; N 2.07 1.87 9.21; Ru 0.63 -3.92 -8.79; Ru -2.37 6.58 -6.74; N -3.22 -0.61 9.15; Ru 3.62 -6.06 -6.72; N -0.24 3.61 9.15; Al -3.85 -1.89 -8.91; N -2.91 2.33 9.20; Al -3.92 2.34 -8.82; Ta 6.18 0.02 7.82; Ru -2.32 -3.93 -8.86; Ru 0.61 4.46 -8.90; Ru -2.36 4.43 -8.84; Ta 5.89 -2.92 7.80; N 1.49 -4.06 9.24; Ta -6.62 -0.36 7.80; N 4.47 0.16 9.24; Ru 3.66 -3.95 -8.77; Ru -5.34 0.21 -8.84; Al 5.12 -1.81 -8.82; Ta -6.33 2.58 7.79; Al 8.09 0.28 -6.64; N -8.33 -0.24 6.35; N -3.54 -3.59 9.19; Al 5.18 2.39 -8.79; N 4.19 -2.79 9.24; N -1.21 -5.34 9.21; Ta 1.10 0.42 10.68; Ta -1.58 -0.74 10.67; N -5.60 1.06 9.21; Ta -3.35 6.80 7.79; Al 2.13 -6.03 -8.82; Al -0.84 0.26 -10.88; N -2.62 5.28 9.21; Ta -1.18 2.23 10.65; Ta 2.90 -7.14 7.80; Ta 0.71 -2.54 10.69; Ru 6.65 0.27 -8.77; Al -0.93 6.56 -8.82; N -5.89 -1.89 9.20; Al 2.25 0.41 -10.89; Ru 0.88 -1.74 -11.04; Ru -5.40 4.47 -8.79; Ta 3.43 -1.32 10.68; Ta 1.40 3.48 10.67; Ta -3.85 0.96 10.64; N -5.33 3.99 9.22; Al -6.85 2.33 -8.84; Ta 3.69 1.68 10.69; Ru 0.69 2.36 -11.18; Ta -1.88 -3.80 10.68; N 3.91 -5.74 9.23; Al 2.15 -3.93 -10.66; Ru -2.29 -1.86 -11.18; Al -0.73 -3.81 -10.89; Ta -4.16 -1.99 10.65; Ru -2.64 2.25 -11.09; N 6.89 -1.52 9.23; Al -3.97 0.06 -10.95; N 1.20 -7.01 9.24; Al -3.87 6.54 -8.85; Al -0.99 4.28 -10.95; Al 5.14 0.29 -10.66; Ta -0.86 5.18 10.64; Ru 3.70 -1.82 -11.12; Ta -3.60 3.88 10.70; Ru 3.86 2.48 -11.04; Al 2.14 4.48 -10.88; Ta 3.20 -4.20 10.73; Ta 0.45 -5.54 10.68; Ru -8.39 0.25 -8.78; Al -3.93 4.42 -10.68; Ta 6.18 0.01 10.73; N -8.31 -0.23 9.22; Ta 5.90 -2.90 10.69; Ta -6.59 -0.34 10.70; Ru -5.62 -1.97 -11.09; Ru -5.47 2.28 -11.15; Ta -6.28 2.57 10.68; Al 5.09 -3.97 -10.89; Ru 0.72 -6.04 -11.12; Al -6.92 0.21 -10.68; Ru 6.57 -1.83 -11.13; Ta -3.29 6.79 10.68; Ru -2.49 6.50 -11.15; Ru 3.59 -6.04 -11.13; Ta 2.92 -7.12 10.69; Al 8.08 0.25 -10.89"}, "run_times": ["relaxations with the learned potential PET-MAD, which propose the guest's sites, 3 runs (128 to 284 atoms): 54 to 422 s each on 16 vCPUs (AMD EPYC, Intel Xeon).", "r²SCAN relaxation, 2 runs (128 atoms): 128 to 371 s each on 8 vCPUs (AMD EPYC, Intel Xeon).", "r²SCAN single point, with a search for lower electronic states, in the DFT code, 12 runs (128 to 284 atoms): 37 to 447 s each on one H200.", "r²SCAN single point, with a search for lower electronic states, in the DFT code (128 atoms): 346 s on 16 vCPUs (Intel Xeon).", "PBEsol stresses of the perfect crystal, for its lattice, in the DFT code (2 atoms): 5 s on 16 vCPUs (AMD EPYC).", "PBEsol single point, with a search for lower electronic states, in the DFT code (128 atoms): 132 s on 16 vCPUs (AMD EPYC).", "PBEsol single point, with a search for lower electronic states, in the DFT code, 6 runs (128 to 284 atoms): 22 to 90 s each on one H200.", "RPBE stresses of the perfect crystal, for its lattice, in the DFT code (2 atoms): 5 s on 16 vCPUs (AMD EPYC).", "RPBE single point, with a search for lower electronic states, in the DFT code (128 atoms): 197 s on 16 vCPUs (AMD EPYC).", "RPBE single point, with a search for lower electronic states, in the DFT code (128 atoms): 24 s on one H100.", "r²SCAN relaxation, 9 runs (284 atoms): 19 to 47 s each on one H200.", "r²SCAN relaxation, 5 runs (284 atoms): 837 to 1,219 s each on 16 vCPUs (AMD EPYC, Intel Xeon).", "RPBE single point, with a search for lower electronic states, in the DFT code, 5 runs (284 atoms): 49 to 126 s each on one H200."]}